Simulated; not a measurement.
{"material": "amorphous SiO₂/largely crystalline HfO₂ with an oxide layer of 75% Zr and 25% Mg", "family": "dipole layers between amorphous silica and largely crystalline hafnia", "design": {"dopant": "Mg", "codopant": "Zr", "share": 75}, "added_cations_1e14_per_cm2": {"Mg": 1.81, "Zr": 5.44}, "method": "Learned potentials made this structure. NEP89 quenched the two films, and PET-MAD relaxed them, and then, with every mass set to 25 u, melted the middle of the stack at 5000 K, held it at 3200 K for 4.5 ps, cooled it to 1400 K in 9 ps and then to 100 K, and relaxed it. r²SCAN at 500 eV (PAW, Γ point, dipole correction) then relaxed it for up to 12 steps, towards 0.12 eV/Å. Atoms tagged 0 stayed where the potentials put them, and those tagged 2 moved as one body. The undoped stacks' and crystalline oxides' values were calculated beforehand in the DFT code, with the same PAW files. A threshold shift is the vacuum step of a blank, which is the same stack with a layer of HfO₂, less this stack's.", "check_against_measurements": "This method missed its check: for six elements, differences between mean shifts were 0.32 V off, where 0.25 was allowed and predicting no change gives 0.44. That supports a large change's direction, and not its size. The other quantities are unchecked. No measured shift was compared for Zr.", "limits": "There is no silicon channel, gate metal or fixed charge, and the layer was put at the interface by hand. The potentials have no explicit long-range electrostatics. PET-MAD's energies favour large dipoles more than r²SCAN's do, so it probably exaggerates differences between layers. The slab's free faces can set its gap. The melt's height is fixed by an assumed volume for each oxide, which the added thickness mostly repeats.", "note": "This is one small glass. Its step scatters from glass to glass by 0.6 to 1.2 V, depending on the layer, so only the mean of many is a prediction. A state's shares are as the DFT code divides it among the atoms, and another division would give other shares.", "zero_of_the_shifts": "The blank only adds HfO₂ to HfO₂, which should shift nothing, yet its vacuum step lies 0.26 ± 0.05 V from that of the stack with no layer, for an unknown cause. So the zero of these shifts is unsure by about that much, and those from the blank were mostly more negative than the measured ones. This layer's mean shift is negative from the blank and positive from the stack with no layer, so the calculation doesn't show which way it moves a threshold.", "threshold_shift_of_all_cells_V": {"mean": -0.092, "standard_error": 0.061, "cells": 128, "mean_from_the_stack_with_no_layer": 0.173}, "r2SCAN": {"vacuum_step_hafnia_less_silica_eV": -1.26, "slab_gap_eV": 3.984, "highest_filled_state_shares": {"O": 0.94, "Si": 0.0, "Hf": 0.03, "Zr": 0.02, "Mg": 0.0}, "lowest_empty_state_shares": {"O": 0.38, "Si": 0.01, "Hf": 0.09, "Zr": 0.49, "Mg": 0.02}, "threshold_shift_V": -0.24, "largest_force_left_eV_per_angstrom": 0.078, "dopants": {"Mg": {"effective_coordination_number": 4.06, "oxygen_bond_angstrom": 2.034, "share_of_its_oxygens_on_Si": 0.5, "share_of_its_oxygens_on_Hf": 0.12}, "Zr": {"effective_coordination_number": 5.31, "oxygen_bond_angstrom": 2.104, "share_of_its_oxygens_on_Si": 0.52, "share_of_its_oxygens_on_Hf": 0.37}}, "Si_O_Si_bridges": 41, "oxygens_on_one_Si": 14, "O_O_bonds": 0}, "structure_from_the_learned_potentials": {"cell_angstrom": [10.5, 10.5, 29.0], "elements": "O Si O O O O Si O O O Si O O O Si O O Si O Si O Si O O O Si O Si Si O Si Si O O O O Si O O O O O Si O O O O O Si Si Si Si O O O O O O O O Si O O Si Si Si O O Si O Si O O Hf O Hf Hf Hf Hf O Hf O Hf Hf O O Hf O Hf O Hf O Hf O O Hf O O O Hf O Hf O O O O O O O O O O Hf O O O O O O O O O O O Hf Hf Hf O Hf O O Hf O O O O Hf O Hf O Hf O O O Zr O O O Zr Zr O Zr Mg O O O Zr O O O Zr O O O O Mg", "tags": "0101000010011010010001010111010000100011110111101101010110111110100100111122112212211212121122221111122122211221212221111222122111121211122221211111111111111111111111", "positions_angstrom": [[2.121, 7.28, 5.285], [6.132, 8.67, 10.009], [10.264, 1.556, 8.02], [3.344, 5.799, 13.724], [2.691, 8.242, 7.775], [8.355, 8.876, 6.84], [4.831, 10.38, 6.169], [0.05, 10.174, 6.059], [7.356, 10.244, 15.523], [6.27, 8.581, 8.408], [0.687, 0.964, 6.796], [2.426, 9.564, 11.363], [1.238, 2.863, 10.14], [10.127, 7.461, 5.656], [2.104, 7.987, 11.32], [0.096, 8.623, 8.072], [5.405, 4.219, 6.435], [5.886, 5.591, 10.209], [1.073, 3.748, 7.625], [0.381, 2.865, 8.779], [3.674, 9.359, 5.59], [8.682, 3.964, 10.698], [3.021, 3.514, 5.762], [6.449, 8.507, 13.124], [0.8, 4.905, 5.301], [7.797, 6.164, 14.975], [7.835, 5.136, 16.251], [4.875, 1.26, 13.794], [0.868, 6.426, 5.869], [0.283, 6.779, 14.752], [1.425, 3.586, 6.05], [3.498, 0.993, 8.392], [4.831, 1.484, 5.695], [4.603, 10.494, 7.761], [6.388, 1.366, 13.154], [6.742, 6.724, 6.678], [9.913, 8.779, 6.61], [4.023, 2.496, 7.994], [3.332, 0.996, 9.959], [2.174, 4.788, 11.674], [8.797, 1.703, 14.145], [7.375, 4.874, 10.353], [6.857, 8.356, 6.922], [3.456, 7.119, 11.457], [1.129, 7.688, 12.522], [9.399, 3.466, 9.337], [6.084, 7.148, 10.54], [1.055, 6.288, 7.488], [3.516, 5.635, 12.12], [7.783, 8.806, 12.222], [1.317, 7.613, 8.378], [8.548, 0.085, 14.514], [0.813, 2.128, 5.647], [7.421, 9.33, 10.73], [2.126, 0.716, 7.539], [3.977, 0.913, 12.454], [4.843, 4.996, 11.345], [6.137, 9.443, 5.926], [8.191, 2.866, 11.798], [1.396, 7.441, 9.954], [3.73, 10.492, 11.155], [0.85, 2.707, 12.805], [6.164, 6.228, 14.807], [5.452, 5.758, 7.048], [7.587, 2.462, 13.256], [3.242, 7.932, 6.257], [4.287, 6.706, 6.442], [4.89, 9.547, 10.555], [4.372, 2.923, 6.45], [5.309, 5.519, 8.655], [1.038, 3.642, 11.569], [8.802, 7.573, 12.056], [7.932, 1.806, 19.931], [7.986, 5.569, 18.258], [2.673, 3.234, 21.694], [4.423, 4.648, 22.18], [4.428, 5.596, 18.355], [9.651, 2.93, 19.612], [4.422, 9.895, 22.193], [6.177, 5.76, 21.899], [6.194, 8.139, 19.57], [9.672, 3.23, 21.698], [0.922, 4.646, 22.18], [2.697, 8.26, 19.491], [2.711, 9.868, 18.075], [2.672, 0.508, 21.897], [9.775, 8.137, 19.552], [4.422, 8.522, 23.665], [0.822, 0.417, 18.446], [7.919, 3.273, 23.652], [4.637, 0.356, 18.358], [4.59, 4.401, 20.05], [9.674, 1.98, 23.282], [2.672, 8.482, 21.71], [4.419, 3.276, 23.65], [0.924, 9.894, 22.193], [2.732, 6.827, 17.834], [7.965, 9.595, 20.013], [2.802, 4.27, 18.273], [0.989, 5.441, 18.183], [6.344, 1.513, 18.099], [7.925, 4.646, 22.183], [0.922, 6.08, 23.71], [1.799, 2.07, 17.844], [4.423, 0.837, 23.71], [6.17, 3.236, 21.696], [6.17, 8.483, 21.71], [0.928, 4.3, 20.021], [7.827, 4.352, 19.947], [0.923, 0.836, 23.711], [0.926, 3.274, 23.65], [9.806, 6.86, 17.702], [2.673, 7.227, 23.289], [4.329, 1.84, 19.697], [7.928, 6.08, 23.713], [9.672, 0.503, 21.902], [6.175, 0.508, 21.899], [0.985, 7.037, 19.655], [8.629, 5.547, 13.787], [9.593, 1.487, 18.06], [0.92, 9.56, 20.014], [9.674, 5.758, 21.895], [9.671, 8.48, 21.708], [4.423, 6.081, 23.709], [6.17, 2.973, 19.572], [7.921, 9.894, 22.195], [6.173, 1.984, 23.28], [8.052, 7.073, 19.695], [2.542, 2.894, 19.66], [6.09, 4.158, 17.849], [4.122, 5.059, 16.244], [2.674, 1.984, 23.279], [4.451, 9.588, 20.041], [2.672, 5.76, 21.894], [9.704, 4.337, 18.17], [4.161, 8.061, 15.611], [7.932, 0.355, 18.44], [7.923, 0.835, 23.715], [9.674, 7.226, 23.289], [0.923, 8.521, 23.665], [6.175, 7.229, 23.291], [4.378, 7.113, 19.774], [7.918, 8.52, 23.666], [6.198, 6.696, 18.063], [2.601, 6.596, 15.478], [1.618, 8.518, 15.962], [1.926, 1.293, 15.243], [0.83, 1.692, 20.036], [2.779, 2.81, 16.152], [10.136, 6.393, 12.829], [8.132, 7.712, 15.388], [10.18, 8.234, 16.01], [0.396, 1.402, 14.097], [9.755, 9.457, 17.944], [6.201, 9.479, 18.037], [10.082, 4.649, 11.447], [5.867, 4.308, 15.636], [10.004, 10.175, 15.115], [8.556, 9.98, 13.012], [4.479, 2.66, 14.611], [5.982, 8.622, 15.026], [4.035, 1.476, 16.863], [6.97, 3.62, 14.141], [4.724, 10.405, 14.703], [1.511, 4.957, 16.243], [2.997, 9.967, 15.726]]}, "structure_after_r2SCAN": {"cell_angstrom": [10.5, 10.5, 29.0], "elements": "O Si O O O O Si O O O Si O O O Si O O Si O Si O Si O O O Si O Si Si O Si Si O O O O Si O O O O O Si O O O O O Si Si Si Si O O O O O O O O Si O O Si Si Si O O Si O Si O O Hf O Hf Hf Hf Hf O Hf O Hf Hf O O Hf O Hf O Hf O Hf O O Hf O O O Hf O Hf O O O O O O O O O O Hf O O O O O O O O O O O Hf Hf Hf O Hf O O Hf O O O O Hf O Hf O Hf O O O Zr O O O Zr Zr O Zr Mg O O O Zr O O O Zr O O O O Mg", "tags": "0101000010011010010001010111010000100011110111101101010110111110100100111122112212211212121122221111122122211221212221111222122111121211122221211111111111111111111111", "positions_angstrom": [[2.121, 7.28, 5.285], [6.27, 8.533, 10.02], [10.264, 1.556, 8.02], [3.637, 5.482, 13.615], [2.691, 8.242, 7.775], [8.355, 8.876, 6.84], [4.831, 10.38, 6.169], [0.05, 10.174, 6.059], [7.806, 9.831, 15.51], [6.27, 8.581, 8.408], [0.687, 0.964, 6.796], [2.59, 9.5, 11.377], [1.326, 2.783, 10.069], [10.127, 7.461, 5.656], [2.172, 7.95, 11.33], [0.096, 8.623, 8.072], [5.405, 4.219, 6.435], [5.929, 5.456, 10.176], [1.073, 3.748, 7.625], [0.381, 2.865, 8.779], [3.674, 9.359, 5.59], [8.716, 3.778, 10.665], [3.021, 3.514, 5.762], [6.873, 8.005, 13.104], [0.8, 4.905, 5.301], [8.171, 5.741, 14.892], [8.264, 4.591, 16.053], [5.281, 0.806, 13.692], [0.868, 6.426, 5.869], [0.792, 6.246, 14.654], [1.425, 3.586, 6.05], [3.498, 0.993, 8.392], [4.831, 1.484, 5.695], [4.603, 10.494, 7.761], [6.769, 0.906, 13.022], [6.742, 6.724, 6.678], [9.913, 8.779, 6.61], [4.023, 2.496, 7.994], [3.44, 0.924, 9.968], [2.058, 4.801, 11.712], [9.157, 1.263, 13.97], [7.36, 4.643, 10.398], [6.857, 8.356, 6.922], [3.484, 7.005, 11.441], [1.217, 7.709, 12.568], [9.424, 3.493, 9.249], [6.18, 6.998, 10.529], [1.055, 6.288, 7.488], [3.566, 5.497, 12.022], [8.115, 8.373, 12.117], [1.317, 7.613, 8.378], [8.949, -0.357, 14.423], [0.813, 2.128, 5.647], [7.632, 9.054, 10.715], [2.126, 0.716, 7.539], [4.256, 0.792, 12.416], [4.803, 4.822, 11.191], [6.137, 9.443, 5.926], [8.406, 2.476, 11.591], [1.428, 7.445, 9.962], [3.904, 10.403, 11.125], [1.082, 2.463, 12.706], [6.547, 5.798, 14.754], [5.452, 5.758, 7.048], [7.938, 2.023, 13.086], [3.242, 7.932, 6.257], [4.287, 6.706, 6.442], [5.07, 9.446, 10.585], [4.372, 2.923, 6.45], [5.309, 5.519, 8.655], [1.101, 3.467, 11.525], [9.128, 7.168, 11.8], [8.322, 1.025, 19.652], [8.437, 4.844, 18.076], [3.093, 2.412, 21.466], [4.843, 3.826, 21.952], [4.831, 4.859, 18.179], [10.041, 2.141, 19.372], [4.843, 9.073, 21.965], [6.597, 4.938, 21.671], [6.607, 7.394, 19.332], [10.092, 2.408, 21.47], [1.343, 3.823, 21.952], [3.084, 7.49, 19.321], [3.079, 9.13, 18.054], [3.093, -0.314, 21.669], [10.19, 7.366, 19.34], [4.842, 7.699, 23.437], [1.232, -0.344, 18.26], [8.339, 2.45, 23.424], [5.016, -0.43, 18.129], [5.011, 3.62, 19.832], [10.094, 1.157, 23.054], [3.092, 7.66, 21.482], [4.839, 2.454, 23.422], [1.344, 9.071, 21.965], [3.095, 6.118, 17.652], [8.333, 8.826, 19.723], [3.248, 3.491, 18.031], [1.368, 4.689, 17.967], [6.697, 0.747, 17.863], [8.345, 3.824, 21.955], [1.342, 5.258, 23.482], [2.158, 1.344, 17.622], [4.844, 0.015, 23.482], [6.59, 2.413, 21.468], [6.59, 7.661, 21.482], [1.348, 3.516, 19.781], [8.241, 3.561, 19.718], [1.344, 0.014, 23.484], [1.346, 2.452, 23.422], [10.248, 6.132, 17.523], [3.093, 6.405, 23.061], [4.716, 1.077, 19.446], [8.348, 5.257, 23.485], [10.093, -0.32, 21.674], [6.595, -0.314, 21.671], [1.39, 6.249, 19.489], [9.012, 5.288, 13.644], [9.999, 0.73, 17.829], [1.275, 8.773, 19.828], [10.094, 4.936, 21.667], [10.091, 7.657, 21.48], [4.843, 5.259, 23.481], [6.569, 2.196, 19.326], [8.342, 9.071, 21.967], [6.593, 1.162, 23.052], [8.475, 6.298, 19.514], [2.936, 2.116, 19.434], [6.47, 3.402, 17.595], [4.524, 4.534, 16.061], [3.094, 1.162, 23.051], [4.936, 8.8, 19.824], [3.092, 4.938, 21.666], [10.105, 3.572, 17.942], [4.536, 7.584, 15.528], [8.311, -0.399, 18.116], [8.343, 0.012, 23.487], [10.095, 6.404, 23.061], [1.343, 7.699, 23.437], [6.595, 6.407, 23.063], [4.777, 6.348, 19.573], [8.338, 7.698, 23.438], [6.614, 5.918, 17.901], [2.968, 6.094, 15.424], [2.022, 8.09, 15.866], [2.337, 0.889, 14.904], [1.241, 0.909, 19.837], [3.186, 2.217, 16.018], [10.528, 6.093, 12.696], [8.535, 7.255, 15.382], [10.602, 7.744, 15.844], [0.736, 1.041, 13.902], [10.174, 8.722, 17.74], [6.573, 8.676, 17.698], [10.137, 4.368, 11.419], [6.272, 3.802, 15.476], [10.414, 9.729, 15.0], [8.93, 9.502, 12.944], [4.983, 2.131, 14.664], [6.361, 8.143, 15.0], [4.275, 0.528, 16.61], [7.355, 3.239, 13.904], [5.136, 9.863, 14.412], [1.933, 4.248, 16.051], [3.411, 9.524, 15.466]]}, "run_times": ["melt and quench of 2 cells with the learned potential PET-MAD, 64 runs (166 atoms): 2,265 to 5,915 s each on 4 vCPUs (AMD EPYC, Intel Xeon).", "r²SCAN relaxation, 128 runs (166 atoms): 116 to 1,186 s each on 16 vCPUs (AMD EPYC, Intel Xeon).", "HSE06 single point, 4 runs (166 atoms): 663 to 795 s each on 16 vCPUs (AMD EPYC, Intel Xeon)."]}